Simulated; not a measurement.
{"formula": "SnTa2O6", "space_group": "C2/c", "property": "point defect", "of": {"defect": "W on Ta's site"}, "method": {"name": "DD-RSH-CAM supercell at one k-point, with the atoms held where r²SCAN left them after a search in PBEsol, and corrected for its size", "program": "VASP 6.6.1, with our DFT code for the band gap and the permittivities, and pydefect 0.10.1 for the correction", "known_error": "Seventeen donors' levels were 0.19 eV from measured ones on average, but the six deeper than 0.1 eV were 0.4 off and the worst 1.7."}, "notes": ["Charges from +1 to −1 were calculated, in a supercell of 72 atoms whose images lie 10.4 Å apart. There, at one mean-value k-point, away from Γ, VASP relaxed nine defect structures with PBEsol, and then, with r²SCAN, the best at each charge that the defect held. A relaxation stops, often at its first step in the second functional, once it is predicted to gain under 4 meV more in the first or 8 meV in the second, and that gain is counted. One that runs out of steps may have up to 50 meV left. The size correction (after Kumagai and Oba) uses a static permittivity of 21 to 123 by axis.", "Where W has a partly filled d or f shell, its levels are less sure, since its structures and spins are r²SCAN's, and a hybrid too can misplace such a shell.", "Each charge's spin was chosen in PBEsol, at a k-point that splits degenerate levels, so a higher one may be the true one. Only the nearest neighbours are listed, so longer bonds may be left out.", "The remaining notes are on the crystal's structure and ground state.", "The gap in r²SCAN is typically 20 to 30% too narrow, by our tests."], "caution": "Some of these results are doubtful; see the notes after them.", "structure": {"cell": {"a": 17.264, "b": 4.87, "c": 5.556, "beta": 91.38}, "sites": [["Sn", "4e", 0, 0.2289, 0.25], ["Ta", "8f", 0.1699, 0.2434, 0.6635], ["O", "8f", 0.073, 0.08, 0.5945], ["O", "8f", 0.1442, 0.4594, 0.928], ["O", "8f", 0.2188, 0.062, 0.3515]], "relaxed_in": "r²SCAN", "starting_structure": "a calculated one from the Materials Project"}, "values": {"host_band_gap_eV": 3.5, "stable_charges": [1, 0, -1], "transition_levels": [{"charges": "+1/0", "above_valence_band_eV": 1.78, "below_conduction_band_eV": 1.72}, {"charges": "0/-1", "above_valence_band_eV": 2.19, "below_conduction_band_eV": 1.31}]}, "ground_state": {"method": "r²SCAN", "program": "our DFT code", "energy_above_hull_meV_per_atom": 0, "magnetic_order": "none"}, "notes_on_the_results": {"notes": ["VASP then ran DD-RSH-CAM on three of the defect's structures and on the perfect cell, with the atoms held. Those are the states that were stable in r²SCAN or might become so, and the hybrid hasn't tested any other charge. The valence-band top is the perfect cell's highest level, moved by r²SCAN's step from its k-point to the true top, and the gap of 3.5 eV is DD-RSH-CAM's by our DFT code. These values leave out spin–orbit coupling, which narrows the ground state's gap by 0.05 eV. DD-RSH-CAM's share of exact exchange falls from 100% at short range to 18% at long range, which is the inverse of the crystal's electronic permittivity, and is half way between at 0.4 Å. Where a band edge is made of d levels whose shell isn't full, DD-RSH-CAM's gap can be far too wide: by 1 to 3 eV in the monoxides from MnO to NiO (Liu et al., 2020, J. Phys.: Condens. Matter 32, 015502). In our tests it is 0.7 eV too wide in TiO₂, whose shell is empty, and in LiCoO₂, whose cobalt has no moment, it is 6.5 eV where HSE06 gives 4.2.", "As the Fermi level rises through the gap, the defect's charge goes from +1 to 0, then −1. (+1/0) lies 1.78 eV above the valence-band top and 1.72 eV below the conduction-band bottom. (0/−1) lies 2.19 eV above the valence-band top and 1.31 eV below the conduction-band bottom.", "Counting from the valence-band top, the study from r²SCAN's energies, in HSE06's gap of 3.0 eV, has (+1/0) at 1.91 eV; (0/−1) at 2.19 eV. That puts (+1/0) 1.12 eV and (0/−1) 0.84 eV below HSE06's conduction-band bottom.", "At a charge of +1, it has 6 O at 1.80 to 2.11 Å, where Ta had 6 O at 1.87 to 2.15 Å. At a charge of 0, with one unpaired electron and 80% of the atoms' spin on one W, it has 6 O at 1.80 to 2.11 Å, where Ta had 6 O at 1.87 to 2.15 Å. At a charge of −1, with two unpaired electrons and 82% of the atoms' spin on one W, it has 6 O at 1.89 to 2.13 Å, where Ta had 6 O at 1.87 to 2.15 Å.", "At a charge of −1, DD-RSH-CAM leaves a force of 1.3 eV/Å, net of any in the perfect cell, on an atom, so that state might gain up to some tenths of an eV by relaxing.", "The remaining notes are on the crystal's structure and ground state.", "The crystal's relaxation began in space group Cc with 18 atoms in the primitive cell, and ended within 0.03 Å of the higher symmetry of space group C2/c."]}, "run_times": {"this_property": ["Our DFT code, r²SCAN DFPT permittivity and Born charges with their ground state (18 atoms, 72 k-points, further k-points of its own for the field's response): 17 s on 16 vCPUs (AMD EPYC).", "Our DFT code, RPA@r²SCAN dielectric matrix at one q-point with its ground state (18 atoms, 6 k-points, 974 empty bands, 150 eV screening cutoff): 24 s on 16 vCPUs (AMD EPYC).", "Our DFT code, DD-RSH-CAM single point (18 atoms, 36 k-points): 48 s on 16 vCPUs (AMD EPYC).", "Our DFT code, DD-RSH-CAM's screened stand-in single point with band energies (18 atoms, 36 k-points, bands at 3 k-points): 75 s on 16 vCPUs (AMD EPYC).", "Our DFT code, r²SCAN single point (18 atoms, 36 k-points): 8 s on 4 vCPUs (AMD EPYC).", "Our DFT code, HSE06 single point with band energies (18 atoms, 36 k-points, bands at 3 k-points): 67 s on 16 vCPUs (AMD EPYC).", "Our DFT code, r²SCAN single point with band energies (18 atoms, 100 k-points, bands at 4 k-points): 13 s on 4 vCPUs (AMD EPYC).", "Our DFT code, r²SCAN DFPT Γ-point phonons, permittivity and Born charges with their ground state (18 atoms, 72 k-points, further k-points of its own for the field's response): 49 s on 16 vCPUs (AMD EPYC).", "pydefect, finite-size charge corrections, 11 runs: 3 to 5 s each on 4 vCPUs (AMD EPYC), summing to 35 s.", "Its runs, timed or not, include those on the perfect crystal, and the semilocal search for the defect's structures."]}}